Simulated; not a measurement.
{"formula": "YAgMgTe3", "space_group": "P2_1/m", "property": "Seebeck coefficient against doping and temperature", "of": {"carriers": "electrons"}, "method": {"name": "Boltzmann equation at a constant relaxation time, on r²SCAN's bands with spin–orbit coupling and without rVV10", "program": "The DFT code and BoltzTraP2 26.3.1", "known_error": "In our tests on 18 doped crystals with gaps under 1 eV in r²SCAN, it missed 76 measured coefficients by 24 μV/K in the median, and nine in ten by under 100. Our checks add no k-points between the lines that a note describes, so a value can occasionally be off by several times what they show, above all where many bands cross near an edge, as in a supercell."}, "notes": ["The undoped values hang on the gap, and the coefficient above all on the assumption that electrons and holes have the same relaxation time. At 300 K they hold only for a perfect crystal, since a real one's defects can outnumber so few carriers.", "Each mass is that of one parabolic band with as many electrons and the same conductivity or Seebeck coefficient. Those are of the electrons alone, and count the undoped crystal's own among them.", "The values without an axis are for grains of all orientations side by side. In so low a symmetry the axes are the conductivity's principal ones, which are found anew at each doping and temperature.", "While one sign of carrier conducts, the coefficient depends on how the relaxation time changes with energy, and not on its length. The second set of values has scattering in proportion to the density of states, which in doped crystals missed measurements by more, nearly always falling short, and sometimes had the wrong sign.", "The highest power factor is sought among the dopings of 10¹⁷ to 10²¹ per cm³ that give the coefficient the carriers' own sign, and leave the Fermi level within 0.5 eV of the gap.", "Doping only moves the Fermi level in the static crystal's bands, which is crude at 10²¹ per cm³. Phonon drag and polarons are left out, and whether the crystal can be so doped or so heated isn't calculated.", "The remaining notes are on the crystal's structure and ground state.", "r²SCAN+rVV10 puts Cu's and Ag's filled d levels too high, so such a compound's gap is typically 0.6 to 1.1 eV too narrow, and can close.", "With spin–orbit coupling a gap in r²SCAN+rVV10 is usually too narrow, so it needn't be nearer the real one than the gap without."], "caution": "Some of these results are doubtful; see the notes after them.", "values": {"net_doping_per_cm3": [1e+18, 1e+19, 1e+20, 1e+21], "seebeck_coefficient_microvolt_per_K": {"300 K": [-413, -220, -67, null], "600 K": [-487, -298, -118, null], "900 K": [-290, -333, -156, null]}, "seebeck_coefficient_with_scattering_by_density_of_states_microvolt_per_K": {"300 K": [-379, -186, -43, null], "600 K": [-450, -260, -88, null], "900 K": [-340, -298, -121, null]}, "seebeck_coefficient_by_axis_microvolt_per_K": {"best conducting": {"300 K": [-412, -219, -68, null], "600 K": [-492, -299, -120, null], "900 K": [-403, -339, -157, null]}, "second": {"300 K": [-413, -219, -68, null], "600 K": [-480, -298, -119, null], "900 K": [-193, -327, -158, null]}, "third": {"300 K": [-429, -231, -49, null], "600 K": [-451, -287, -95, null], "900 K": [135, -271, -136, null]}}, "conductivity_over_relaxation_time_1e18_per_ohm_m_s": {"300 K": [0.084, 0.83, 7.5, null], "600 K": [0.079, 0.77, 7.1, null], "900 K": [0.19, 0.74, 6.7, null]}, "conductivity_over_relaxation_time_by_axis_1e18_per_ohm_m_s": {"best conducting": {"300 K": [0.17, 1.6, 15, null], "600 K": [0.16, 1.5, 14, null], "900 K": [0.33, 1.4, 13, null]}, "second": {"300 K": [0.075, 0.74, 6.7, null], "600 K": [0.071, 0.69, 6.4, null], "900 K": [0.19, 0.67, 6.0, null]}, "third": {"300 K": [0.011, 0.12, 1.1, null], "600 K": [0.011, 0.11, 0.91, null], "900 K": [0.044, 0.1, 0.79, null]}}, "undoped_seebeck_coefficient_microvolt_per_K": {"300 K": -219, "600 K": -221, "900 K": -201}, "undoped_seebeck_coefficient_with_scattering_by_density_of_states_microvolt_per_K": {"300 K": -177, "600 K": -301, "900 K": -298}, "undoped_seebeck_coefficient_by_axis_microvolt_per_K": {"best conducting": {"300 K": -843, "600 K": -501, "900 K": -373}, "second": {"300 K": 248, "600 K": -1, "900 K": -74}, "third": {"300 K": 533, "600 K": 319, "900 K": 267}}, "undoped_conductivity_over_relaxation_time_1e18_per_ohm_m_s": {"300 K": 1.3e-05, "600 K": 0.012, "900 K": 0.16}, "undoped_conductivity_over_relaxation_time_by_axis_1e18_per_ohm_m_s": {"best conducting": {"300 K": 1.7e-05, "600 K": 0.018, "900 K": 0.25}, "second": {"300 K": 1.7e-05, "600 K": 0.014, "900 K": 0.17}, "third": {"300 K": 3.8e-06, "600 K": 0.0037, "900 K": 0.047}}, "undoped_carriers_of_each_sign_per_cm3": {"300 K": 88000000000000.0, "600 K": 1e+17, "900 K": 1.6e+18}, "fermi_level_above_the_conduction_band_bottom_eV": {"300 K": [-0.06, 0.0, 0.13, null], "600 K": [-0.18, -0.05, 0.12, null], "900 K": [-0.25, -0.13, 0.09, null]}, "conductivity_mass_in_electron_masses": {"300 K": [0.34, 0.34, 0.37, null], "600 K": [0.36, 0.36, 0.4, null], "900 K": [0.39, 0.39, 0.42, null]}, "seebeck_mass_in_electron_masses": {"300 K": [0.54, 0.53, 0.5, null], "600 K": [0.51, 0.5, 0.48, null], "900 K": [0.48, 0.48, 0.47, null]}, "highest_power_factor_over_relaxation_time_1e10_W_per_m_K2_s": {"300 K": 4.6, "600 K": 11, "900 K": 16}, "doping_at_that_power_factor_per_cm3": {"300 K": 3e+19, "600 K": 6e+19, "900 K": 9e+19}, "seebeck_coefficient_at_that_power_factor_microvolt_per_K": {"300 K": -149, "600 K": -157, "900 K": -162}, "gap_of_these_bands_eV": 0.61}, "structure": {"cell": {"a": 8.394, "b": 4.189, "c": 9.517, "beta": 103.34}, "sites": [["Ag", "2e", 0.0858, 0.25, 0.0785], ["Y", "2e", 0.1922, 0.25, 0.7458], ["Mg", "2e", 0.667, 0.25, 0.6679], ["Te", "2e", 0.0859, 0.25, 0.3707], ["Te", "2e", 0.5834, 0.25, 0.3547], ["Te", "2e", 0.7197, 0.25, 0.9936]], "relaxed_in": "r²SCAN+rVV10", "starting_structure": "a calculated one from the Alexandria database"}, "ground_state": {"method": "r²SCAN+rVV10", "program": "dft", "energy_above_hull_meV_per_atom": 47, "magnetic_order": "none"}, "notes_on_the_results": {"notes": ["The undoped crystal's own electrons and holes change the coefficient by 10 μV/K or more up to 10¹⁹ per cm³ at 900 K, and the second set's often at heavier doping and lower temperature too. Those values hang on the gap, and on giving electrons and holes the same relaxation time. r²SCAN usually makes a gap too narrow. HSE06 gives these bands a gap of 0.89 eV.", "The bands have a gap of 0.61 eV, against a gap of 0.78 eV without spin–orbit coupling.", "Within 0.3 eV of their bottom, the conduction bands have minima at the zone-boundary point k = (0, 0, 0.5) (one valley). Here k is in the reciprocal axes of the conventional cell. Valleys with a barrier of under 15 meV between them count as one. Where two bands cross, the interpolation can make the crossing look like a valley.", "The sums count the calculated bands' states within 1.2 eV of the band edges, with BoltzTraP2's limit on the Fermi function's argument (fd._FD_XMAX) set to 60. For the second set, our script finds the mean squared velocity at each energy in bins of 0.005 meV, on up to eight randomly shifted k-meshes.", "BoltzTraP2 interpolated the bands from 634 k-points that symmetry leaves distinct, and misses further points near the edges by about 1 meV. The crystal's lattice planes lie up to 9.3 Å apart, so each k-point near a band edge was put on a line of 16 across the zone, at right angles to those planes. As a check, the sums were repeated with lines of half as many, and with a Fourier series that is smoother from one line to the next, each time with other random shifts. That changes the given tables of Seebeck coefficients and conductivities by 1% or less, with a coefficient's size taken as at least 86 μV/K and at most 500.", "A null Seebeck coefficient at one doping is where the Fermi level would lie over 0.5 eV beyond the gap, which wasn't calculated."]}, "run_times": {"this_property": ["r²SCAN single point, 2 runs (12 atoms): 15 s (30 k-points) and 25 s (120 k-points) on 4 vCPUs (AMD EPYC).", "r²SCAN single point with band energies (12 atoms, 72 k-points, bands at 141 k-points): 14 s on 16 vCPUs (AMD EPYC).", "r²SCAN single point with band energies, 2 runs (12 atoms, 72 k-points): 16 s (bands at 10 k-points) and 19 s (bands at 21 k-points) on 4 vCPUs (AMD EPYC).", "r²SCAN+SOC single point with band energies, 3 runs (12 atoms, 60 k-points): from 65 s (bands at 39 k-points) to 98 s (bands at 108 k-points) on 16 vCPUs (Intel Xeon), summing to 3.9 min.", "r²SCAN+SOC single point with band energies, 2 runs (12 atoms, 60 k-points): 92 s (bands at 224 k-points) and 2.6 min (bands at 223 k-points) on 16 vCPUs (Intel Xeon).", "BoltzTraP2, band interpolation and Boltzmann transport, 3 runs (12 atoms, 9 bands): from 7 s (323 irreducible k-points) to 12 s (634 irreducible k-points) on 4 vCPUs (AMD EPYC), summing to 28 s.", "BoltzTraP2, band interpolation and search for valleys (12 atoms, 9 bands, 193 irreducible k-points): 2 s on 4 vCPUs (AMD EPYC).", "Together these used 2.3 vCPU-hours."]}}